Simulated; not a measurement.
{"formula": "TiFeRuSn", "space_group": "F-43m", "property": "orbital make-up of the electronic states", "method": {"name": "r²SCAN, with Löwdin's projections of the states", "program": "our DFT code", "known_error": "In our tests on 61 crystals, our DFT code and VASP agreed within 0.05 eV on a centre and 1 point on a share nine times in ten, but another choice of orbitals often changes a share by 10 to 60% of itself, and typically moves a centre by 0.1 eV, or by 0.3 for an early metal's d and 0.7 for a metal's p."}, "notes": ["Our DFT code projects the states on free atoms' orbitals, made orthogonal by Löwdin's method, and our own script averages over energy, so counts and shares are approximate.", "A shell's centre is the mean energy of the middle 80% of its filled states, over all its element's atoms, and its marks are the means around their 10% and 90% points. Its count includes its share of the bonds, so a formally empty shell has one too.", "Energies are from the valence-band top, and states are counted down to −12 eV, or −17 for Ti 3d, Sn 5s and Sn 5p. A shell may have gaps between its marks, so its centre is a mean and needn't be a level. Weight in a distant band can pull a mark far out, and the centre too.", "The shares of the highest filled and the lowest empty state are means over any states that are degenerate with them. Those within 0.3 eV can differ, since a flatter band nearby can outweigh that state.", "The rest of the states lies in shells that aren't named, such as most elements' outer s, or in no orbital, as between the atoms. Most metals' empty p shells aren't projected on, so their neighbours' counts and shares take in part of that weight.", "These states are calculated without spin–orbit coupling, which would split Sn 5p.", "The remaining notes are on the crystal's structure and ground state.", "r²SCAN puts the magnetic metals Cr, Fe and Co too low in energy beside many of their compounds, so one that has been made can seem unstable, most of all where that element is among its competing phases.", "r²SCAN can choose the wrong magnetic order, or give one to a crystal that really has none."], "caution": "The crystal's structure or ground state is in some doubt; see the notes after the results.", "structure": {"cell": {"a": 6.158}, "sites": [["Ti", "4a", 0, 0, 0], ["Fe", "4c", 0.25, 0.25, 0.25], ["Ru", "4d", 0.75, 0.75, 0.75], ["Sn", "4b", 0.5, 0.5, 0.5]], "relaxed_in": "r²SCAN", "starting_structure": "a calculated one from the Open Quantum Materials Database"}, "values": {"filled_shells": {"Ti 3d": {"electrons_per_atom": 2.8, "centre_eV": -2.62, "lower_mark_eV": -5.2, "upper_mark_eV": -1.3}, "Fe 3d": {"electrons_per_atom": 7.0, "centre_eV": -1.91, "lower_mark_eV": -3.7, "upper_mark_eV": -0.9}, "Ru 4d": {"electrons_per_atom": 7.6, "centre_eV": -2.99, "lower_mark_eV": -5.1, "upper_mark_eV": -1.4}, "Sn 5s": {"electrons_per_atom": 1.3, "centre_eV": -9.18, "lower_mark_eV": -10.2, "upper_mark_eV": -5.2}, "Sn 5p": {"electrons_per_atom": 2.9, "centre_eV": -4.42, "lower_mark_eV": -6.2, "upper_mark_eV": -1.8}}, "shares_within_0.3_eV_of_the_valence_band_top_percent": {"Fe 3d": 39, "Ti 3d": 29, "Ru 4d": 20, "Sn 5p": 3, "the rest": 8}, "shares_within_0.3_eV_of_the_conduction_band_bottom_percent": {"Fe 3d": 39, "Ti 3d": 25, "Ru 4d": 23, "Sn 5p": 9, "Sn 5s": 1, "the rest": 5}, "shares_of_the_highest_filled_state_percent": {"Ti 3d": 39, "Fe 3d": 33, "Ru 4d": 18, "the rest": 10}, "shares_of_the_lowest_empty_state_percent": {"Fe 3d": 42, "Ti 3d": 27, "Ru 4d": 18, "Sn 5p": 6, "Sn 5s": 1, "the rest": 6}}, "ground_state": {"method": "r²SCAN", "program": "our DFT code", "energy_above_hull_meV_per_atom": 83, "magnetic_order": "antiferromagnetic"}, "notes_on_the_results": {"notes": ["The remaining notes are on the crystal's structure and ground state.", "Calculated moments can open a gap as narrow as this crystal's in one that is really a metal, as r²SCAN's do in TaSe₂, though a real gap may also be wider."]}, "run_times": {"this_property": ["Our DFT code, r²SCAN single point with density of states (8 atoms, 8×8×8 k-mesh, 15×15×15 k-mesh for the density of states, spin-polarised): 65 s on 16 vCPUs (AMD EPYC)."]}}